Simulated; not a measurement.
{"formula": "LaPtCuAl5", "space_group": "Imm2", "property": "plasma frequency and Fermi velocity", "method": {"name": "r²SCAN", "program": "The DFT code and BoltzTraP2 26.3.1", "known_error": "In our tests on 28 metals, its plasma frequencies missed the measured ones by 13% in the median and were mostly too high, most of all in the magnets Fe and FeSn, at 1.7 and 2.6 times the measured."}, "notes": ["BoltzTraP2 interpolated the bands from 244 irreducible k-points. The sums over the Fermi surface are at 300 K, without spin–orbit coupling. The plasma frequency is Drude's, unscreened. All electrons are taken to have one mean free path λ, which isn't calculated. Correlations that make electrons heavier are left out."], "structure": {"cell": {"a": 4.098, "b": 7.202, "c": 9.815}, "sites": [["La", "2a", 0, 0, 0], ["Pt", "2b", 0, 0.5, 0.2338], ["Cu", "2b", 0, 0.5, 0.7494], ["Al", "2b", 0, 0.5, 0.9883], ["Al", "4d", 0, 0.1873, 0.3434], ["Al", "4d", 0, 0.1883, 0.6486]], "relaxed_in": "r²SCAN", "starting_structure": "a calculated one from the Open Quantum Materials Database"}, "values": {"plasma_frequency_eV": 4.43, "rms_fermi_velocity_1e5_m_per_s": 6.62, "resistivity_times_mean_free_path_1e-16_ohm_m2": 17.4, "lowest_plasma_frequency_eV": 4.09, "highest_plasma_frequency_eV": 4.83, "resistivity_times_mean_free_path_along_best_axis_1e-16_ohm_m2": 14.8, "resistivity_times_mean_free_path_along_worst_axis_1e-16_ohm_m2": 20.3}, "ground_state": {"method": "r²SCAN", "program": "dft", "energy_above_hull_meV_per_atom": 18, "magnetic_order": "none"}, "notes_on_the_results": {"notes": ["The plasma frequency is 4.83 eV along a, 4.34 along c and 4.09 along b, with a root mean square of 4.43. On their own k-mesh, these sums have 0.31 states per eV and atom at the Fermi level.", "The resistivity times λ is 14.8 × 10⁻¹⁶ Ω m² along a, 17.9 along c and 20.3 along b, with a harmonic mean of 17.4."]}, "run_times": {"this_property": ["r²SCAN single point with band energies (8 atoms, 288 k-points, bands at 98 k-points): 17 s on 4 vCPUs (AMD EPYC).", "r²SCAN single point with band energies, 2 runs (8 atoms, 288 k-points): 10 s (bands at 244 k-points) and 17 s (bands at 320 k-points) on 16 vCPUs (AMD EPYC).", "BoltzTraP2, band interpolation and Boltzmann transport, 2 runs (8 atoms, 4 bands): 6 s (244 irreducible k-points) and 7 s (98 irreducible k-points) on 4 vCPUs (Intel Xeon).", "Together these used 9.2 vCPU-minutes."]}}